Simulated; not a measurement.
{"formula": "EuCo2Si2", "space_group": "I4/mmm", "property": "magnetic moments under pressure", "method": {"name": "r²SCAN, from cells of slightly less and more volume with the shape and atoms relaxed, at 0 K", "program": "dft", "known_error": "In our tests of r²SCAN on three strongly magnetic metals, the net moment's fall with pressure was within 12% of the measured one in two of them, but three times too small in YFe₂, and in 29 crystals whose d ln m/d ln V was 1 or more, another meta-GGA found no magnetic order in half, and typically differed by a factor of two in the rest."}, "notes": ["The remaining notes are on the crystal's structure and ground state.", "r²SCAN puts Eu's filled 4f levels too high, which narrows the gap of a compound of divalent Eu or closes it, and its volume can be 5% too small. It also binds trivalent Eu too weakly, by about 0.6 eV for each Eu atom beyond its usual error, in our test against measurement.", "r²SCAN can choose the wrong magnetic order in a metal."], "caution": "The crystal's structure or ground state is in some doubt; see the notes after the results.", "structure": {"cell": {"a": 3.89, "c": 10.087}, "sites": [["Eu", "2a", 0, 0, 0], ["Co", "4d", 0, 0.5, 0.25], ["Si", "4e", 0, 0, 0.3636]], "relaxed_in": "r²SCAN", "starting_structure": "a calculated one from the Materials Project"}, "values": {"log_moment_slope_with_log_volume": 0.08, "hydrostatic_bulk_modulus_GPa": 107}, "ground_state": {"method": "r²SCAN", "program": "dft", "energy_above_hull_meV_per_atom": 0, "magnetic_order": "ferromagnetic", "kind_of_order_is_decided_in_this_method": false}, "notes_on_the_results": {"notes": ["With 2% less and more volume (steps of 0.02 in ln V), and the shape and atoms relaxed, in the same magnetic order, the pressure changes by +2.30 and −1.98 GPa, which is a bulk modulus of 107 GPa. Each 1% of volume changes a by 0.21% and c by 0.58%.", "The integral of the spin density's size, which is 1.42 μB per atom, changes by −0.18% when squeezed and by +0.16% when stretched, so d ln m/d ln V is 0.08. The net moment changes by −0.015 and +0.013 μB per formula unit.", "The remaining notes are on the crystal's structure and ground state.", "The magnetic order is undecided, since the lowest states are too close to rank with confidence."]}, "run_times": {"this_property": ["r²SCAN relaxation in a fixed cell, 7 runs (5 atoms, 1,125 k-points, spin-polarised): from 9 s (2 steps) to 15 s (3 steps) on 16 vCPUs (AMD EPYC), summing to 86 s."]}}